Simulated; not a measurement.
{"property": "XPS core-level shifts at a defect", "host": "monoclinic HfO₂", "formula": "HfO2", "space_group": "P2_1/c", "defect": "F on a site of O next to an interstitial H", "symbol": "F_O–H_i(0)", "charge": 0, "series": ["Core-level shifts of F in monoclinic HfO₂", "Core-level shifts of the host's atoms around a guest on a site of O next to an interstitial H in monoclinic HfO₂"], "method": "Every value is calculated by DFT, and not measured, in the plane-wave PAW program VASP 6.6.1. The cell has 144 sites, on a lattice from r²SCAN in our DFT code, with one mean-value k-point, a cutoff of 410 eV and the PAW files F, H, Hf_sv_GW and O. The start is the lowest state of this charge in an earlier search of many sites, shapes and spins, in r²SCAN and HSE06. Its relaxation is in the meta-GGA r²SCAN, as a closed shell. That state's bonds, charges and core levels are used to choose at most three atoms, within 5.5 Å of the defect. On that structure, r²SCAN, the screened hybrid HSE06 and the GGA PBEsol give each one's binding energy as the difference of two total energies (ΔSCF), without and with a whole core hole. Its electron leaves the cell, the valence electrons relax, and the atoms and the other core electrons are held. The hole has no spin, and there is no spin–orbit coupling. Such an energy holds a constant of the PAW file, so only its shift is given, from a reference in the same supercell. Our own code aligns each cell with the perfect one by its far atoms' core levels, and takes out the potential of a charged defect's images, as Kumagai and Oba's point charges (Phys. Rev. B 89, 195205) in the crystal's calculated static permittivity. Bader charges are from critic2, with the smooth valence density summed in the whole density's basins, so they can differ from all-electron ones. The warm-ups start from neutral atoms' density, which in a charged cell draws a harmless warning from VASP's mixer (BRMIX).", "definitions": "A positive shift is to a higher binding energy. It's that between two peaks of one sample, with one Fermi level, in the limit of few defects. A defect that moves the Fermi level also moves all the peaks together, which isn't counted. A charged defect's own potential is counted, with no screening by free carriers or by a nearby defect of the other sign. The initial-state part is from the Kohn–Sham core level in the ground state, and the screening part is the rest, which is negative where the electrons screen the hole better than at the reference. The final state is the one that an SCF with a closed shell reached, and there are no satellites, widths or intensities. Few atoms lie beside a dilute defect, so a shift doesn't show that its peak could be seen. A small v is a vacancy.", "lab_check": "This method missed its lab check, whose mark was a mean miss of 25%. On 36 shifts of a host's atom with one or two known bonds changed, r²SCAN's mean miss was 0.63 eV, or 56% of the measured shifts' mean size (59% in HSE06 and 52% in PBEsol). Of the 34 that were measured at 0.3 eV or more, it gave 33 the right sign and 1 almost no shift, but it gave the smaller shift of Si–H in silicon the wrong sign. All are lines of O, C, Si, Ge or As, so no metal's line was checked, and none was measured at a lone defect in a bulk crystal. They are of the same bond at a surface, at an interface or in a film, where its strain, screening and charge differ. Our shift was too large in 13 of the 14 where our defect was charged (mostly O–H), and too small in 15 of the 22 where it was neutral. On 6 shifts between two forms of a guest, mostly in heavily doped or implanted samples, r²SCAN's mean miss was 2.55 eV (89%), with every sign right. Most of that miss is from two shifts in SiO₂ between forms of opposite charge, which it made about 2.5 times too large.", "known_error": "In our tests in r²SCAN, a cell about twice as large moved 35 shifts at 16 charged defects by a mean 0.02 eV (1.5% of their mean size) and at most 0.08, and 12 shifts at 6 neutral ones by a mean 0.04 eV (6%) and at most 0.15, at a deep defect in silicon. A cutoff of 600 eV with harder PAW files for the light elements moved 20 shifts by a mean 0.01 eV (0.7%). Like atoms' core levels in the perfect cells differ by up to 0.04 eV, and mostly by under 0.01, so a shift of under 0.1 eV means little. Searching 61 defects again, with three times the random moves, found a lower state at 7 of their 183 stable charges (4%).", "notes": ["H has no core level.", "In our tests on a few gas molecules, this PAW file for Hf, with its frozen core, made Hf 4f shifts from the HfO₂ molecule's line about 0.3 eV (19%) larger than all-electron ΔSCF's in PySCF."], "lines": [{"line": "F 1s", "atom": "F1", "which": "the defect's own F", "neighbours_in_r²SCAN": "3 Hf at 2.15 to 2.28 Å and 5 O at 2.52 to 2.64 Å", "Bader_charge_in_r²SCAN_e": -0.79, "against": "the line of F_O(+1) in the same crystal", "shift_eV": {"r²SCAN": -0.62, "HSE06": -0.62, "PBEsol": -0.56}, "agreement_between_methods": "The three methods agree on the sign. They span 0.06 eV, or 10% of their mean size.", "parts_in_r²SCAN_eV": {"initial_state": -0.5, "screening": -0.12}, "alignment_and_images_included_in_r²SCAN_eV": -0.17, "reference_sites_in_r²SCAN": [{"neighbours": "3 Hf at 2.15 to 2.28 Å and 6 O at 2.48 to 2.77 Å", "Bader_charge_e": -0.79}]}, {"line": "Hf 4f", "atom": "Hf3", "which": "the Hf whose bonds the defect changes most, or one of several such, which is on or near a site of its own, 2.0 Å from the nearest part of the defect", "neighbours_in_r²SCAN": "1 H at 2.00 Å, 6 O at 2.08 to 2.24 Å and 1 F at 2.19 Å", "Bader_charge_in_r²SCAN_e": 2.6, "against": "the line of Hf in the perfect crystal", "shift_eV": {"r²SCAN": 0.0, "HSE06": -0.01, "PBEsol": 0.0}, "agreement_between_methods": "The three methods agree that it's within 0.1 eV of zero. They span 0.01 eV.", "parts_in_r²SCAN_eV": {"initial_state": 0.14, "screening": -0.14}, "alignment_and_images_included_in_r²SCAN_eV": 0.02, "reference_sites_in_r²SCAN": [{"neighbours": "7 O at 2.04 to 2.25 Å", "Bader_charge_e": 2.65}]}, {"line": "O 1s", "atom": "O17", "which": "of the O at and around the defect, the one with the largest initial-state shift, which is on or near a site of its own, 3.9 Å from the nearest part of the defect", "neighbours_in_r²SCAN": "4 Hf at 2.07 to 2.27 Å", "Bader_charge_in_r²SCAN_e": -1.34, "against": "the line of O on the same kind of site in the perfect crystal", "shift_eV": {"r²SCAN": 0.27, "HSE06": 0.28, "PBEsol": 0.26}, "shift_from_the_mean_line_of_all_its_sites_eV": {"r²SCAN": 0.51, "HSE06": 0.54, "PBEsol": 0.5}, "agreement_between_methods": "The three methods agree on the sign. They span 0.02 eV, or 7% of their mean size.", "parts_in_r²SCAN_eV": {"initial_state": 0.25, "screening": 0.02}, "alignment_and_images_included_in_r²SCAN_eV": 0.02, "reference_sites_in_r²SCAN": [{"is_this_atom's": true, "share": 0.5, "neighbours": "4 Hf at 2.14 to 2.25 Å", "Bader_charge_e": -1.35, "shift_from_the_mean_eV": 0.24}, {"share": 0.5, "neighbours": "3 Hf at 2.04 to 2.14 Å", "Bader_charge_e": -1.29, "shift_from_the_mean_eV": -0.24}]}], "structure_in_r²SCAN": {"shape": "One F lies 0.47 Å from a 3-fold site of O, with 1 H at 2.12 Å, 3 Hf at 2.15 to 2.28 Å and 5 O at 2.52 to 2.64 Å. One H lies between the sites, with 2 Hf at 2.00 to 2.07 Å, 1 F at 2.12 Å and 3 O at 2.18 to 2.25 Å. Those two atoms are 2.12 Å apart. The site of O that holds F is of kind 2 of 2, which has 3 Hf at 2.04 to 2.14 Å in the perfect crystal.", "largest_force_eV_per_Å": 0.02, "triplet_above_the_closed_shell_at_this_structure_and_k_point_eV": 4.29, "nearest_and_most_shifted_atoms": {"columns": "atom, x, y and z (Å from the defect's middle), Bader charge (e), and initial-state shift (eV; F 1s, Hf 4f and O 1s) from its own site in the perfect crystal, or for one of the defect's own atoms from its reference", "rows": ["F1 0.680 -0.385 -0.720 -0.79 -0.50", "H2 -0.680 0.385 0.720 -0.52 –", "Hf3 -0.840 -1.566 0.334 +2.60 +0.14", "Hf4 -1.209 0.539 2.710 +2.61 -0.11", "Hf5 2.215 1.036 -0.235 +2.65 +0.32", "O6 -2.576 -0.567 1.227 -1.34 -0.24", "O7 -1.936 2.088 1.413 -1.34 -0.07", "O8 -0.142 -1.156 2.275 -1.28 +0.03", "Hf9 -0.377 0.589 -2.492 +2.65 +0.30", "O10 0.825 -0.911 -3.179 -1.29 +0.00", "O11 1.348 1.631 -2.089 -1.30 +0.13", "Hf12 -2.961 0.965 -0.201 +2.65 +0.04", "O13 -1.815 -0.538 -1.406 -1.35 +0.21", "O14 0.907 -2.674 0.511 -1.29 -0.04", "O15 0.934 2.448 0.467 -1.29 +0.12", "O16 3.211 -0.548 -1.452 -1.35 +0.02", "O17 3.689 2.118 -1.209 -1.34 +0.25", "Hf18 -3.481 -2.045 2.418 +2.65 -0.24", "O19 3.265 2.036 1.387 -1.35 +0.17", "O20 -1.014 2.024 -3.838 -1.34 +0.20"]}, "references": {"F_O(+1)": "One F lies on a 3-fold site of O, with 3 Hf at 2.15 to 2.28 Å and 6 O at 2.48 to 2.77 Å. The site of O that holds F is of kind 2 of 2, which has 3 Hf at 2.04 to 2.14 Å in the perfect crystal."}, "primitive_cell_Å": ["5.1136 0.0000 -0.0068", "0.0000 5.1816 0.0000", "-0.8647 0.0000 5.2237"], "supercell_matrix": [[-1, 2, -1], [1, 2, 1], [2, -1, -1]], "nearest_image_Å": 12.4}, "run_times": ["r²SCAN relaxation in VASP, with core levels and a triplet's single point (145 atoms): 675 s on 16 vCPUs (AMD EPYC).", "r²SCAN relaxation of the perfect cell in VASP, with core levels and Bader charges (144 atoms): 341 s on 16 vCPUs (AMD EPYC).", "r²SCAN relaxation in VASP, with core levels, a triplet's single point and Bader charges (144 atoms): 707 s on 16 vCPUs (AMD EPYC).", "r²SCAN single point in VASP, and its Bader charges in critic2, 3 runs (144 to 145 atoms): 196 to 326 s each on 16 vCPUs (AMD EPYC).", "r²SCAN single points without a core hole and with each, in VASP, from a semilocal warm-up, 4 runs (144 to 145 atoms): 580 to 1,165 s each on 16 vCPUs (AMD EPYC).", "HSE06 single point without a core hole, in VASP, from a semilocal warm-up, 3 runs (144 to 145 atoms): 1,096 to 1,950 s each on 16 vCPUs (AMD EPYC, Intel Xeon).", "HSE06 single point with a core hole, in VASP, from a semilocal warm-up, 7 runs (144 to 145 atoms): 1,039 to 1,667 s each on 16 vCPUs (AMD EPYC, Intel Xeon).", "PBEsol single points without a core hole and with each, in VASP, from a semilocal warm-up, 4 runs (144 to 145 atoms): 345 to 704 s each on 16 vCPUs (AMD EPYC).", "PBEsol single point without a core hole, in VASP, from a semilocal warm-up (144 atoms): 222 s on 16 vCPUs (AMD EPYC)."]}